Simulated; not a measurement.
{"formula": "Bi2Te3", "space_group": "C2/m", "property": "band gap under pressure", "method": {"name": "r²SCAN+rVV10, from cells of slightly less and more volume with the shape and atoms relaxed, at 0 K", "program": "dft", "known_error": "In our tests of r²SCAN on nine mostly stiff crystals without moments, the gap's dE/d ln V was on average 1.0 eV from the measured one and its dE/dP 7 meV per GPa, though a soft crystal's error per GPa can be many times that."}, "notes": ["Its molecules, chains or layers are only weakly bound to one another, so the modulus, and any slope per GPa, is rough.", "The remaining notes are on the crystal's structure and ground state.", "Without spin–orbit coupling, the gap in r²SCAN+rVV10 of a compound of Pb, Bi or Po can be far wider than the real one, as it is in PbTe and Bi₂Te₃.", "With spin–orbit coupling a gap in r²SCAN+rVV10 is usually too narrow, so it needn't be nearer the real one than the gap without."], "caution": "Some of these results are doubtful; see the notes after them.", "structure": {"cell": {"a": 15.744, "b": 4.322, "c": 10.213, "beta": 94.43}, "sites": [["Bi", "4i", 0.0222, 0, 0.2892], ["Bi", "4i", 0.232, 0, 0.6937], ["Te", "4i", 0.1734, 0, 0.1362], ["Te", "4i", 0.3641, 0, 0.5046], ["Te", "4i", 0.4287, 0, 0.1385]], "relaxed_in": "r²SCAN+rVV10", "starting_structure": "a calculated one from the Materials Cloud three-dimensional crystals database, as copied in the data set Massive Atomic Diversity"}, "values": {"gap_slope_with_pressure_meV_per_GPa": -167, "gap_slope_with_log_volume_eV": 3.55, "least_direct_gap_slope_with_log_volume_eV": 2.94, "hydrostatic_bulk_modulus_GPa": 21.2}, "measured": ["Measured on Bi2Te3 (alpha, rhombohedral tetradymite, R-3m): bulk modulus 32.5 GPa.", "Measured on Bi2Te3 (R-3m): bulk modulus 37.4 GPa (at room temperature).", "Measured on Bi2Te3 (R-3m): pressure slope of the gap -20 meV/GPa."], "ground_state": {"method": "r²SCAN+rVV10", "program": "dft", "energy_above_hull_meV_per_atom": 66, "band_gap_eV": 0.34, "band_gap_with_spin_orbit_eV": 0.0, "magnetic_order": "none"}, "notes_on_the_results": {"notes": ["With 1% less and more volume (steps of 0.01 in ln V), and the shape and atoms relaxed, the pressure changes by +0.22 and −0.21 GPa, which is a bulk modulus of 21.2 GPa. Each 1% of volume changes a by 0.22%, b by 0.13% and c by 0.67%, and the angles too.", "The r²SCAN+rVV10 gap changes by −37 meV when squeezed and by +34 meV when stretched, so dE/d ln V is 3.55 eV and dE/dP is −167.5 meV per GPa.", "The least direct gap changes by −30 meV when squeezed and by +29 meV when stretched, so its dE/d ln V is 2.94 eV and its dE/dP is −139.0 meV per GPa.", "In this method a strain lowers the structure's energy, so it is mechanically unstable, and these results are for it with its symmetry kept.", "Spin–orbit coupling closes the gap in r²SCAN+rVV10, so these values, which leave it out, may be far off.", "The remaining notes are on the crystal's structure and ground state.", "The crystal lies 66 meV per atom above another structure of this formula, a measured one (COD 9012064) in space group R-3m."]}, "run_times": {"this_property": ["r²SCAN+rVV10 relaxation in a fixed cell, 9 runs (10 atoms, 120 k-points): from 12 s (1 step) to 2.1 min (6 steps) on 16 vCPUs, summing to 7.3 min.", "r²SCAN+rVV10 single point with band energies, 3 runs (10 atoms, 81 k-points, bands at 40 k-points): 8 to 32 s each on 16 vCPUs, summing to 70 s.", "Together these used 2.3 vCPU-hours."]}}